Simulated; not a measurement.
{"formula": "HfCoRu2C", "space_group": "P4/mmm", "property": "electric field gradients and quadrupole couplings", "method": {"name": "r²SCAN", "program": "dft", "known_error": "In our tests on 74 crystals, none a known magnet or with a U, 83 quadrupole couplings lay typically 10% from the measured ones, but small ones can be far off, and in four salts with nearly degenerate d orbitals Fe's Mössbauer splittings were mostly 1.6 to 3 times too large."}, "notes": ["The gradients are for atoms at rest. Vzz is the tensor's principal value of largest size. A coupling is the size of eQVzz/h, for the isotope's tabulated quadrupole moment Q (Stone, IAEA, INDC(NDS)-0833, 2021).", "Spin–orbit coupling is left out, which can move the gradients at and beside Hf. In our tests it moved some heavy elements' by next to nothing, and Bi's in Bi₂Se₃ by over half.", "The gradients are those of the magnetic state, whose order, uneven filling of the orbitals or slight distortion can give a site a gradient or an asymmetry that the structure's symmetry forbids. Where it makes a site's atoms differ, the largest is given. An NQR line leaves out the hyperfine field of that order, which would split it.", "The remaining notes are on the crystal's structure and ground state.", "r²SCAN puts the magnetic metals Cr, Fe and Co too low in energy beside many of their compounds, so one that has been made can seem unstable, most of all where that element is among its competing phases.", "r²SCAN can give a metal moments that are too large, or that the real one lacks, and can choose the wrong order."], "caution": "Some of these results are doubtful; see the notes after them.", "values": {"sites": {"Hf": {"Vzz_1e21_V_per_m2": -6.72, "asymmetry": 0.0, "isotope": "177Hf", "quadrupole_coupling_size_MHz": 548, "highest_NQR_line_MHz": 117}, "Co": {"Vzz_1e21_V_per_m2": 2.04, "asymmetry": 0.0, "Vzz_axis": "along c (towards a neighbouring C)", "isotope": "59Co", "quadrupole_coupling_size_MHz": 20.7, "highest_NQR_line_MHz": 4.44}, "Ru": {"Vzz_1e21_V_per_m2": -4.49, "asymmetry": 0.52, "isotope": "101Ru", "quadrupole_coupling_size_MHz": 50.0, "highest_NQR_line_MHz": 14.3}, "C": {"Vzz_1e21_V_per_m2": 0.28, "asymmetry": 0.0}}}, "structure": {"cell": {"a": 4.071, "c": 3.833}, "sites": [["Hf", "1a", 0, 0, 0], ["Co", "1c", 0.5, 0.5, 0], ["Ru", "2e", 0, 0.5, 0.5], ["C", "1d", 0.5, 0.5, 0.5]], "relaxed_in": "r²SCAN", "starting_structure": "a calculated one from the Alexandria database"}, "ground_state": {"method": "r²SCAN", "program": "dft", "energy_above_hull_meV_per_atom": 131, "magnetic_order": "ferromagnetic"}, "notes_on_the_results": {"notes": ["By Löwdin's projections, Co's d orbitals hold 7.82 electrons, and dxy + dx²−y² − (dxz + dyz)/2 − dz² is +0.35, with z along the axis of Vzz. These counts move charge from anions to cations, so they compare only between sites with like neighbours, and to about 0.03 electron. A positive imbalance makes Vzz more positive, but uneven p orbitals, which aren't counted, often outweigh it.", "At Hf, Ru and C, a coarser mesh of k-points may change the gradient by up to a quarter, or by 0.04 × 10²¹ V/m² where it is small."]}, "run_times": {"this_property": ["r²SCAN single point with electric field gradients (5 atoms, 5,880 k-points, spin-polarised): 48 s on 16 vCPUs (AMD EPYC).", "r²SCAN single point with electric field gradients (5 atoms, 2,816 k-points, spin-polarised): 1.7 min on 4 vCPUs (AMD EPYC).", "r²SCAN single point (5 atoms, 1,296 k-points, spin-polarised): 40 s on 4 vCPUs (AMD EPYC).", "Together these used 22 vCPU-minutes."]}}